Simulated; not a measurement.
{"formula": "C5H9GdN2O8", "space_group": "C222_1", "property": "Mössbauer parameters", "of": {"nucleus": "155Gd"}, "method": {"name": "r²SCAN+rVV10", "program": "dft", "known_error": "In our tests its isomer shifts missed 17 measured ones by 0.02 mm/s on average, of a range of 0.7."}, "notes": ["The parameters are for atoms at rest. Velocities are for the γ ray of 86.5 keV. The coupling is eQVzz, for the ground level's tabulated quadrupole moment Q of +1270 mb (Stone, IAEA, INDC(NDS)-0833, 2021).", "The isomer shift is against a source in SmPd₃, from the density at the nucleus by a straight line that is fitted to the measured shifts of 17 sites. Thirteen of those sites are in closely related silicides, and none is in an oxide. In our tests on three metals, Vzz was 0.4 to 1.6 times the measured one.", "Spin–orbit coupling is left out, which can move the gradients at and beside Gd. In our tests it moved some heavy elements' by next to nothing, and Bi's in Bi₂Se₃ by over half.", "The gradients are those of the magnetic state, whose order, uneven filling of the orbitals or slight distortion can give a site a gradient or an asymmetry that the structure's symmetry forbids.", "The remaining notes are on the crystal's structure and ground state.", "The gap in r²SCAN+rVV10 is typically 20 to 30% too narrow, by our tests.", "r²SCAN+rVV10 can choose the wrong magnetic order, or give one to a crystal that really has none."], "caution": "The crystal's structure or ground state is in some doubt; see the notes after the results.", "values": {"sites": {"Gd": {"isomer_shift_mm_per_s": 0.58, "quadrupole_coupling_mm_per_s": 4.12, "Vzz_1e21_V_per_m2": 9.36, "asymmetry": 0.62, "Vzz_axis": "at 59° to its shortest bond (to O)"}}}, "structure": {"cell": {"a": 6.665, "b": 18.621, "c": 8.437}, "sites": [["N", "8c", 0.1391, 0.0605, 0.1672], ["H", "4a", 0.7402, 0, 0], ["H", "4b", 0, 0.1516, 0.25], ["H", "4b", 0, 0.8151, 0.25], ["H", "8c", 0.1572, 0.0061, 0.1726], ["H", "8c", 0.1863, 0.2114, 0.4556], ["H", "8c", 0.2352, 0.0909, 0.1013], ["Gd", "4b", 0, 0.3569, 0.25], ["C", "4a", 0.5745, 0, 0], ["C", "4b", 0, 0.0931, 0.25], ["C", "4b", 0, 0.8743, 0.25], ["C", "8c", 0.2264, 0.2574, 0.5321], ["O", "8c", 0.0155, 0.4498, 0.4317], ["O", "8c", 0.1637, 0.0942, 0.7249], ["O", "8c", 0.1764, 0.3188, 0.4859], ["O", "8c", 0.1808, 0.2551, 0.1585]], "relaxed_in": "r²SCAN+rVV10", "starting_structure": "a measured one from the Crystallography Open Database"}, "ground_state": {"method": "r²SCAN+rVV10", "program": "dft", "energy_above_hull_meV_per_atom": 129, "magnetic_order": "antiferromagnetic", "kind_of_order_is_decided_in_this_method": false}, "notes_on_the_results": {"notes": ["No hyperfine field is given, since in our tests at Eu and Gd its contact part was 3 to 8 times the whole measured field.", "The remaining notes are on the crystal's structure and ground state.", "The magnetic order is undecided, since the lowest states are too close to rank with confidence.", "The gap depends on the order: in r²SCAN+rVV10 and on the same k-points, another state, with a net moment of 7.0 μB per formula unit, has a gap that is 0.06 eV narrower."]}, "run_times": {"this_property": ["r²SCAN+rVV10 single point with electric field gradients (50 atoms, 72 k-points, spin-polarised): 2.0 min on 16 vCPUs (AMD EPYC)."]}}